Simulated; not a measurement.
{"film": "phosphosilicate glass with one P to eight Si", "guest": "Y", "charge": "+1", "method": "Plane-wave PAW DFT in our DFT code, at Γ, in fixed periodic cells with one added atom of the guest. Many starts were proposed by a learned potential, and r²SCAN found every structure here, with a cutoff of 330 eV, coarse grids and a held total spin. Energies are single points at those structures, with a free spin and the program's search for lower electronic states, in r²SCAN, r²SCAN+rVV10 and PBEsol at 570 eV, and in HSE06 and DD-PBE0 at 510 eV. (The cutoffs are smooth, and the program's warnings quote their upper ends, 10% higher.) Another method may prefer another site, spin or path than r²SCAN's. DD-PBE0 is PBE0 with 1/ε∞ of exact exchange, here 0.46. A full shell with a wide gap was tested for a magnetic state only in r²SCAN. There is no spin–orbit coupling, and no thermal or zero-point term. A cell's highest filled and lowest empty Kohn–Sham levels are given where they lie at the guest, shifted for its images, which can put them outside the gap.", "cells": "The film is modelled by 5 periodic cells, with no surface, which were chosen from 12 for a low energy and a wide gap. Each was built from chosen groups, with no dangling bond, by Wooten, Winer and Weaire's bond switching on our own rough springs, at a chosen 2.2 g/cm³, so its chemistry is assumed, and a deposited film has more defects. The learned potential PET-MAD-S 1.6 then relaxed each, with or without a brief anneal, and kept whichever of 50 or more local disturbances lowered it, and r²SCAN+rVV10 relaxed it to zero stress. This record uses 3 of them.", "check_against_measurements": "r²SCAN's barrier of Cu⁺ is twice a tracer's 0.5 eV in a CVD glass with 4% P (Gupta et al., Appl. Phys. Lett., 1992), whose prefactor is too low for a hop in the bulk. In the method's main check, which it missed, singly charged ions' barriers in SiO₂ and As₂Se₃ were about a quarter too low.", "known_errors": "Cells' barriers scatter by a median 21% of their mean. A missed chain leaves a barrier too high, and a missed site too low. Searched twice as hard from another seed, 11 barriers under 2.8 eV moved by a mean of 7% (37% at worst). Higher ones are usually too high: 11 moved by a mean of 12% (39% at worst), mostly downwards. The RPA, at r²SCAN's structures, differed from 113 full shells' barriers by a mean of 4%, and VASP's r²SCAN from 14 barriers by 1%. In cells four times as large, 9 barriers at charge +1 moved by a mean of 1.4%, and 3 other saddles weren't found again. Real films have rarer and deeper traps, and other defects, than a few small cells do.", "film_alone": {"atoms_in_a_cell": {"Si": 32, "P": 4, "O": 74}, "density_g_per_cm3": 2.31, "r²SCAN_permittivity_at_Γ_as_a_median_of_three_cells": {"static": 4.0, "optical": 2.19}, "gap_at_Γ_eV": {"r²SCAN": 6.0, "r²SCAN+rVV10": 5.88, "PBEsol": 5.3, "HSE06": 7.1, "DD-PBE0": 10.04}}, "definitions": "A cell's barrier is the highest top on the lowest chain of hops found that takes the guest from its lowest site to a site at least 10 Å away, and counts from the lowest site. The search, in r²SCAN, pulled the guest from the low sites in many directions, ran elastic bands between some of them, converged the saddles that mattered, and relaxed to both sides of each. The other methods were run only at the first site and r²SCAN's one or two highest tops, so they can miss their own highest. It's that atom's own barrier, with no field and no other defect. The charge is the whole cell's, and the barrier has no correction for its images. The film's strain energy is that of its atoms as they stand, with the guest taken away, over the untouched film. Its lasting change compares the last site with the first, each emptied and relaxed. Two of the film's atoms count as bonded up to 0.33 Å over their covalent radii's sum, unless both are Si, Ge, B or P and they share two or more N, O or C neighbours. A bond is listed as broken or made only if their distance also changes by over 0.5 Å, and a metal's contacts with metals, Si or Ge aren't listed.", "this_charge's_mean_energy_over_the_stablest_at_mid-gap_eV": {"r²SCAN": 0.0, "HSE06": 0.0}, "mean_barrier_eV": {"r²SCAN": 4.82, "r²SCAN+rVV10": 4.78, "PBEsol": 4.38, "HSE06": 4.94, "DD-PBE0": 5.2}, "methods_spread_percent_of_r²SCAN's": 17, "methods_agree_on_the_cells'_order": true, "rates": {"about": "log₁₀ of the rate a second of such a move, from each method's mean barrier, with an assumed prefactor of 10¹³ a second, no field, and the film and the charge unchanged. An error of 0.2 eV is 1.5 powers of ten at 400 °C.", "100 °C": {"r²SCAN": -52.1, "r²SCAN+rVV10": -51.6, "PBEsol": -46.2, "HSE06": -53.7, "DD-PBE0": -57.2, "r²SCAN's_slowest_and_fastest_cells": [-70.3, -43.0]}, "400 °C": {"r²SCAN": -23.1, "r²SCAN+rVV10": -22.8, "PBEsol": -19.8, "HSE06": -24.0, "DD-PBE0": -25.9, "r²SCAN's_slowest_and_fastest_cells": [-33.2, -18.0]}}, "by_cell": {"cell 1": {"search": "3 paths that a learned potential proposed, 320 pulls (95 of them drawing together atoms of the film that had lost a bond) and 8 bands met 214 sites and 25 converged saddles, in 19,105 force calls, of which the last 7,749 gained little or nothing.", "barrier_eV": {"r²SCAN": 6.17, "r²SCAN+rVV10": 6.11, "PBEsol": 5.52, "HSE06": 6.34, "DD-PBE0": 6.84, "r²SCAN in VASP 6.6.1": 6.23}, "r²SCAN": {"lowest_site": {"film's_bonds_changed": {"broken": {"P–O": 1}}, "neighbours_Å": "O 2.10, O 2.23, O 2.26, O 2.30, O 2.48, O 2.49", "guest's_Bader_charge_e": 2.3, "cell's_moment_μB": 0, "highest_filled_level": {"over_the_film's_valence_edge_eV": 0.31, "share_on_the_guest": 0.02}, "film's_strain_energy_eV": 7.39, "atoms_within_3.6_Å_of_the_guest_xyz": "O 0.54 -0.75 -1.89; O -0.07 -1.87 1.20; O -2.06 -0.21 -0.91; O 1.98 -0.56 1.03; O 1.80 1.68 -0.29; O -0.47 2.40 0.48; P 1.33 -1.70 1.77; Si 1.00 3.06 0.11; P 0.16 -2.10 -2.55; O -0.03 -3.08 -1.25; P -2.60 -1.02 -2.04; O -2.65 1.75 1.59"}, "highest_top": {"distance_from_the_lowest_site_Å": 5.9, "film's_bonds_changed_since_then": {"broken": {"P–O": 1}, "made": {"Si–O": 1, "P–P": 1, "P–O": 1}}, "neighbours_Å": "O 2.19, O 2.22, O 2.31, O 2.33, O 2.44, O 2.89, O 2.93", "guest's_Bader_charge_e": 2.35, "cell's_moment_μB": 0, "lowest_empty_level": {"over_the_film's_valence_edge_eV": 3.34, "share_on_the_guest": 0.67}, "film's_strain_energy_eV": 10.99, "atoms_within_3.6_Å_of_the_guest_xyz": "O -0.11 1.46 1.64; O -0.70 1.52 -1.46; O 0.52 -1.11 1.95; O 1.61 1.56 -0.64; O 0.19 -2.44 0.02; O 2.23 0.70 1.70; O -1.64 -0.69 -2.33; P 1.20 -2.42 1.32; Si 1.02 0.35 2.81; Si 0.65 2.51 -1.63; O 2.49 -1.86 0.65; Si -1.93 0.91 -2.42; Si 2.69 1.82 0.64; O -3.18 0.87 0.87"}, "hops": [{"top_eV": 2.11, "top_is": "the highest point of a pull or a band, as no saddle converged", "neighbours_at_the_top_Å": "O 2.05, O 2.27, O 2.40, O 2.55, O 2.84, O 2.89, O 2.92, O 3.14", "next_site_eV": 1.22, "neighbours_there_Å": "O 2.07, O 2.20, O 2.43, O 2.56, O 2.65, O 2.82, O 2.92, O 3.12", "guest_moves_Å": 2.4, "film's_largest_move_Å": 1.7, "lesser_sites_passed": 2}, {"top_eV": 2.47, "neighbours_at_the_top_Å": "O 2.03, O 2.22, O 2.53, O 2.61, O 2.82, O 2.90, O 2.96", "next_site_eV": 1.95, "neighbours_there_Å": "O 2.05, O 2.18, O 2.51, O 2.52, O 2.54, O 2.62, O 2.87, O 2.94", "guest_moves_Å": 2.3, "film's_largest_move_Å": 2.1}, {"top_eV": 6.17, "neighbours_at_the_top_Å": "O 2.19, O 2.22, O 2.31, O 2.33, O 2.44, O 2.89, O 2.93", "next_site_eV": 3.06, "neighbours_there_Å": "O 2.03, O 2.05, O 2.33, O 2.38, O 2.71, O 2.89", "guest_moves_Å": 4.0, "film's_largest_move_Å": 2.0, "lesser_sites_passed": 1}, {"top_eV": 4.36, "neighbours_at_the_top_Å": "O 1.97, O 2.38, O 2.43, O 2.58, O 2.62, O 2.71", "next_site_eV": 2.51, "neighbours_there_Å": "O 2.00, O 2.10, O 2.34, O 2.44, O 2.98", "guest_moves_Å": 2.9, "film's_largest_move_Å": 1.3, "lesser_sites_passed": 2}, {"top_eV": 4.25, "neighbours_at_the_top_Å": "O 2.06, O 2.10, O 2.26, O 2.28, O 2.56", "next_site_eV": 3.31, "neighbours_there_Å": "O 2.08, O 2.10, O 2.32, O 2.42, O 2.56, O 2.78", "guest_moves_Å": 1.8, "film's_largest_move_Å": 2.2}, {"top_eV": 3.8, "top_is": "the highest point of a pull or a band, as no saddle converged", "neighbours_at_the_top_Å": "O 2.05, O 2.34, O 2.38, O 2.51, O 2.52, O 2.53, O 2.63", "next_site_eV": 0.39, "neighbours_there_Å": "O 2.05, O 2.16, O 2.21, O 2.56, O 2.69, O 2.72, O 2.73, O 2.76", "guest_moves_Å": 3.6, "film's_largest_move_Å": 1.4}], "film's_bonds_changed_at_the_end": {"broken": {"P–O": 2}, "made": {"P–P": 1, "P–O": 1}}, "lasting_change_in_the_film_eV": 0.4}}, "cell 2": {"search": "14 paths that a learned potential proposed, 688 pulls (173 of them drawing together atoms of the film that had lost a bond) and 14 bands met 354 sites and 94 converged saddles, in 31,910 force calls, of which the last 6,925 gained little or nothing.", "barrier_eV": {"r²SCAN": 4.15, "r²SCAN+rVV10": 4.13, "PBEsol": 3.79, "HSE06": 4.23, "DD-PBE0": 4.41}, "r²SCAN": {"lowest_site": {"film's_bonds_changed": {"broken": {"Si–O": 2, "P–O": 1}, "made": {"Si–O": 2}}, "neighbours_Å": "O 2.02, O 2.09, O 2.22, O 2.52, O 2.59", "guest's_Bader_charge_e": 2.3, "cell's_moment_μB": 0, "film's_strain_energy_eV": 8.26, "atoms_within_3.6_Å_of_the_guest_xyz": "O -1.86 0.11 0.79; O 0.54 1.58 1.25; O 0.26 -1.94 1.04; O -1.35 0.04 -2.14; O 0.98 0.88 -2.23; Si 0.74 1.52 2.83; Si -0.39 0.85 -3.20; O 1.41 0.05 3.07; Si -2.76 1.11 1.63; O -0.87 3.43 -0.57"}, "highest_top": {"distance_from_the_lowest_site_Å": 7.3, "film's_bonds_changed_since_then": {"broken": {"Si–O": 2, "P–O": 1}, "made": {"Si–O": 3, "P–O": 1}}, "neighbours_Å": "O 1.90, O 2.26, O 2.39, O 2.92, O 3.14", "guest's_Bader_charge_e": 2.2, "cell's_moment_μB": 0, "lowest_empty_level": {"over_the_film's_valence_edge_eV": 3.81, "share_on_the_guest": 0.63}, "film's_strain_energy_eV": 7.71, "atoms_within_3.6_Å_of_the_guest_xyz": "O -0.26 -1.12 -1.51; O -0.18 -2.16 0.66; O -1.87 1.09 -1.01; O 1.96 -1.71 -0.95; Si 0.46 -2.62 -0.96; O -1.63 1.95 1.44; Si -1.84 2.50 -0.09; O -0.39 3.07 -0.51; Si -2.22 0.92 -2.65"}, "hops": [{"top_eV": 2.53, "top_is": "the highest point of a pull or a band, as no saddle converged", "neighbours_at_the_top_Å": "O 2.03, O 2.13, O 2.30, O 2.57, O 2.65, O 3.05", "next_site_eV": 1.58, "neighbours_there_Å": "O 2.01, O 2.12, O 2.41, O 2.49, O 2.50, O 2.53", "guest_moves_Å": 3.5, "film's_largest_move_Å": 4.2, "lesser_sites_passed": 4}, {"top_eV": 2.73, "neighbours_at_the_top_Å": "O 2.03, O 2.12, O 2.42, O 2.52, O 2.54, O 2.58, O 3.15", "next_site_eV": 1.37, "neighbours_there_Å": "O 2.04, O 2.12, O 2.40, O 2.41, O 2.48, O 2.53", "guest_moves_Å": 0.1, "film's_largest_move_Å": 2.8}, {"top_eV": 3.54, "neighbours_at_the_top_Å": "O 2.04, O 2.13, O 2.18, O 2.32, O 3.01", "next_site_eV": 1.91, "neighbours_there_Å": "O 2.02, O 2.21, O 2.37, O 2.50, O 2.66, O 2.82, O 3.12", "guest_moves_Å": 3.9, "film's_largest_move_Å": 2.2, "lesser_sites_passed": 4}, {"top_eV": 3.21, "top_is": "the highest point of a pull or a band, as no saddle converged", "neighbours_at_the_top_Å": "O 1.95, O 2.06, O 2.48, O 2.58, O 2.75", "next_site_eV": 2.23, "neighbours_there_Å": "O 2.03, O 2.04, O 2.52, O 2.86, O 2.92, O 2.97", "guest_moves_Å": 3.3, "film's_largest_move_Å": 1.1, "lesser_sites_passed": 1}, {"top_eV": 4.15, "neighbours_at_the_top_Å": "O 1.90, O 2.26, O 2.39, O 2.92, O 3.14", "next_site_eV": 2.03, "neighbours_there_Å": "O 2.00, O 2.04, O 2.37, O 2.43, O 2.56", "guest_moves_Å": 4.2, "film's_largest_move_Å": 2.3, "lesser_sites_passed": 2}, {"top_eV": 4.09, "neighbours_at_the_top_Å": "O 1.87, O 2.36, O 2.78, O 2.86, O 3.03", "next_site_eV": 2.07, "neighbours_there_Å": "O 2.00, O 2.07, O 2.33, O 2.54", "guest_moves_Å": 2.9, "film's_largest_move_Å": 1.3}], "film's_bonds_changed_at_the_end": {"broken": {"Si–O": 4, "P–O": 1}, "made": {"Si–O": 4, "P–O": 1}}, "lasting_change_in_the_film_eV": -0.1}}, "cell 3": {"search": "7 paths that a learned potential proposed, 359 pulls (89 of them drawing together atoms of the film that had lost a bond) and 13 bands met 224 sites and 27 converged saddles, in 18,099 force calls, of which the last 7,204 gained little or nothing.", "barrier_eV": {"r²SCAN": 4.14, "r²SCAN+rVV10": 4.09, "PBEsol": 3.82, "HSE06": 4.24, "DD-PBE0": 4.36}, "r²SCAN": {"lowest_site": {"film's_bonds_changed": {"broken": {"P–O": 1}}, "neighbours_Å": "O 2.03, O 2.18, O 2.40, O 2.45, O 2.58, O 2.69, O 2.84", "guest's_Bader_charge_e": 2.31, "cell's_moment_μB": 0, "highest_filled_level": {"over_the_film's_valence_edge_eV": 0.71, "share_on_the_guest": 0.01}, "film's_strain_energy_eV": 7.38, "atoms_within_3.6_Å_of_the_guest_xyz": "O -0.47 0.74 -1.83; O 0.75 1.98 0.50; O -1.51 -1.67 -0.86; O 2.25 0.56 -0.81; O -0.27 -0.03 2.56; O -1.94 1.38 1.27; O 2.37 -1.27 0.90; P 2.21 2.14 0.00; Si -0.03 -0.11 -3.08; O 0.75 -1.49 -2.61; Si -1.25 1.30 2.74; Si 3.27 -0.60 -0.28"}, "highest_top": {"distance_from_the_lowest_site_Å": 6.0, "film's_bonds_changed_since_then": {"broken": {"P–O": 1}, "made": {"P–O": 1}}, "neighbours_Å": "O 2.04, O 2.37, O 2.40, O 2.46, O 2.49, O 2.52, O 2.63", "guest's_Bader_charge_e": 2.25, "cell's_moment_μB": 0, "lowest_empty_level": {"over_the_film's_valence_edge_eV": 4.39, "share_on_the_guest": 0.53}, "film's_strain_energy_eV": 8.63, "atoms_within_3.6_Å_of_the_guest_xyz": "O 0.61 -0.74 1.80; O 0.60 -2.15 -0.81; O -1.54 -1.11 -1.46; O -2.02 1.38 -0.25; O 0.05 1.71 1.81; O 0.17 2.20 -1.20; O 1.66 0.34 -2.02; Si 1.16 0.63 2.40; O 2.48 0.80 1.37; Si -0.99 -2.62 -1.01; Si -1.45 2.16 -1.59; O -1.51 -2.83 0.45; Si 1.66 2.01 -1.94; O 2.91 -1.56 0.19; Si -1.48 -0.51 -3.02; O -1.59 1.10 -2.80; Si 1.99 -2.83 -0.21"}, "hops": [{"top_eV": 4.14, "neighbours_at_the_top_Å": "O 2.04, O 2.37, O 2.40, O 2.46, O 2.49, O 2.52, O 2.63", "next_site_eV": 0.32, "neighbours_there_Å": "O 2.07, O 2.10, O 2.17, O 2.46, O 2.52, O 2.69, O 3.04", "guest_moves_Å": 7.8, "film's_largest_move_Å": 2.1, "lesser_sites_passed": 6}, {"top_eV": 2.58, "top_is": "the highest point of a pull or a band, as no saddle converged", "neighbours_at_the_top_Å": "O 2.06, O 2.11, O 2.44, O 2.45, O 2.67, O 2.75", "next_site_eV": 0.88, "neighbours_there_Å": "O 1.99, O 2.16, O 2.42, O 2.45, O 2.56, O 2.70, O 3.14", "guest_moves_Å": 0.6, "film's_largest_move_Å": 1.8}, {"top_eV": 2.99, "neighbours_at_the_top_Å": "O 2.03, O 2.15, O 2.33, O 2.50, O 2.52, O 2.60", "next_site_eV": 0.62, "neighbours_there_Å": "O 2.11, O 2.17, O 2.23, O 2.43, O 2.52, O 2.55, O 2.81", "guest_moves_Å": 0.4, "film's_largest_move_Å": 2.1}, {"top_eV": 2.78, "top_is": "the highest point of a pull or a band, as no saddle converged", "neighbours_at_the_top_Å": "O 2.16, O 2.19, O 2.31, O 2.34, O 2.58, O 2.60, O 2.91", "next_site_eV": 1.59, "neighbours_there_Å": "O 2.10, O 2.18, O 2.40, O 2.42, O 2.50, O 2.52, O 3.09", "guest_moves_Å": 0.6, "film's_largest_move_Å": 0.9, "lesser_sites_passed": 1}, {"top_eV": 3.96, "top_is": "the highest point of a pull or a band, as no saddle converged", "neighbours_at_the_top_Å": "O 2.19, O 2.23, O 2.26, O 2.28, O 2.46, O 2.54", "next_site_eV": 1.49, "neighbours_there_Å": "O 1.96, O 2.17, O 2.42, O 2.45, O 2.45, O 3.07", "guest_moves_Å": 0.8, "film's_largest_move_Å": 3.2, "lesser_sites_passed": 2}, {"top_eV": 3.64, "neighbours_at_the_top_Å": "O 2.08, O 2.25, O 2.32, O 2.38, O 2.52, O 2.93, O 3.11", "next_site_eV": 3.14, "neighbours_there_Å": "O 2.25, O 2.25, O 2.33, O 2.38, O 2.55, O 2.57, O 2.68, O 2.95", "guest_moves_Å": 3.1, "film's_largest_move_Å": 1.7}], "film's_bonds_changed_at_the_end": {"broken": {"P–O": 1}, "made": {"Si–O": 2, "P–O": 1}}, "lasting_change_in_the_film_eV": 5.14}}}, "doubts": ["Some of these results are doubtful; see the notes after them."], "notes_on_the_results": {"doubts": ["In cell 1 the guest leaves the film damaged, so a lower way probably exists, which may be a collective one.", "At the highest top in cell 3, in r²SCAN, r²SCAN+rVV10 and PBEsol, an electron lies in the film, away from the guest.", "In cell 3 the guest leaves the film damaged, so a lower way probably exists, which may be a collective one."]}, "run_times": ["further relaxations at one charge, in r²SCAN at the searches' cutoff, in our DFT code, 3 runs (111 atoms): 2,400 to 2,719 s each on 8 vCPUs (Intel Xeon).", "a stretch of the search for hops, in r²SCAN at the searches' cutoff, in our DFT code, 16 runs (111 atoms): 5 to 9,064 s each on 16 vCPUs (AMD EPYC, AMD EPYC 9755, Intel Xeon, Intel Xeon 6975P-C).", "searches for saddles and their ends with a learned potential, and not DFT, 6 runs (111 atoms): 420 to 845 s each on one shared H100.", "saddles from proposed paths, in r²SCAN at the searches' cutoff, in our DFT code, 3 runs (111 atoms): 2,366 to 18,529 s each on 8 vCPUs (AMD EPYC, Intel Xeon).", "single points in r²SCAN, with the search for lower states, in our DFT code, 12 runs (110 to 111 atoms): 40 to 1,570 s each on 8 vCPUs (AMD EPYC 9755, Intel Xeon, Intel Xeon 6975P-C).", "single points in r²SCAN, then r²SCAN+rVV10, then PBEsol, with the search for lower states, in our DFT code, 8 runs (111 atoms): 155 to 257 s each on 8 vCPUs (AMD EPYC 9755, Intel Xeon 6975P-C).", "single points in HSE06, then DD-PBE0, with the search for lower states, in our DFT code, 8 runs (111 atoms): 27 to 33 s each on one H100.", "relaxations of the film with the guest taken out, in r²SCAN at the searches' cutoff, in our DFT code, 3 runs (110 atoms): 240 to 689 s each on 4 vCPUs (AMD EPYC 9755).", "a stretch of the search for hops, in r²SCAN at the searches' cutoff, in our DFT code (111 atoms): 788 s on one H100."]}